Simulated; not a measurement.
{"formula": "BaRuZn2Ga", "space_group": "P4/mmm", "property": "surface energy and work function", "of": {"face": "(1 0 0)", "termination": "half a plane of BaZn, with RuZnGa at 2.45 Å beneath it as cut"}, "method": {"name": "r²SCAN on a slab", "program": "dft", "known_error": "In our r²SCAN tests, work functions were 0.2 eV too low on average and up to 0.7 (37 faces of 16 crystals), and five elements' mean surface energies within 21% of measurement; compounds' are untested."}, "notes": ["The surface stress is rough: in our test on one face of a metal, it went from 0.8 to 1.9 N/m with the mesh and the thickness.", "The cut leaves half of one plane on each side, and a face that ends in a whole plane can have very different values.", "The cut breaks 17.1 Ba–Zn (3.42 Å), 8.5 Ba–Ga (3.47 Å) and 4.3 Ru–Zn (2.45 Å) bonds per nm², for the two new faces together.", "The slab is bare and stoichiometric. A learned potential (PET-OMat) chose its cut and starting positions, from which r²SCAN relaxed it. A reconstruction may have been missed, and no other thickness was tried."], "values": {"surface_energy_J_per_m2": 1.08, "work_function_eV": 2.71, "tensile_surface_stress_averaged_over_directions_N_per_m": 1.2, "outer_atoms_move_out_from_slab_middle_A": {"Ba": -0.47, "Zn": -0.01}}, "structure": {"cell": {"a": 4.905, "c": 4.776}, "sites": [["Ba", "1a", 0, 0, 0], ["Ru", "1d", 0.5, 0.5, 0.5], ["Zn", "2e", 0, 0.5, 0.5], ["Ga", "1c", 0.5, 0.5, 0]], "relaxed_in": "r²SCAN", "starting_structure": "a calculated one from the Open Quantum Materials Database", "slab": {"atoms": 30, "thickness_A": 14.7, "surface_cell": {"a": 6.85, "b": 6.85, "gamma": 88.5}}}, "ground_state": {"method": "r²SCAN", "program": "dft", "energy_above_hull_meV_per_atom": 0, "magnetic_order": "none"}, "notes_on_the_results": {"notes": ["Another cut of this face gives 1.1 J/m², as the mean of its two sides."]}, "run_times": {"this_property": ["The learned potential PET-OMat, first guess at the structure, which DFT may not use (5 atoms): 13 s on 4 vCPUs (AMD EPYC).", "The learned potential PET-OMat, screening and relaxations of candidate slabs, 3 runs (at most 112 atoms): from 51 s (1 face) to 3.2 min (12 faces) on 16 vCPUs, summing to 4.9 min.", "r²SCAN relaxation in a fixed cell, 6 runs (cell with vacuum): from 14 s (15 atoms, 64 k-points, 4 steps) to 2.1 min (40 atoms, 24 k-points, 6 steps) on 16 vCPUs, summing to 4.9 min.", "r²SCAN single point, 8 runs: from 9 s (10 atoms, 896 k-points) to 86 s (30 atoms, 64 k-points, cell with vacuum) on 16 vCPUs, summing to 5.5 min.", "r²SCAN single point, 4 runs: from 13 s (5 atoms, 2,016 k-points) to 31 s (15 atoms, 144 k-points, cell with vacuum) on 4 vCPUs (AMD EPYC), summing to 86 s.", "Together these used 4.2 vCPU-hours.", "These runs were for 6 cuts of its faces together."]}}